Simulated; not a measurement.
{"formula": "YMnInS3", "space_group": "Cmcm", "property": "lattice thermal conductivity", "of": {"temperature_K": 300}, "method": {"name": "harmonic phonons by finite displacements in r²SCAN", "program": "Our DFT code for the forces and phonopy 4.13 for the interpolation, with our own scripts for the force constants and sums", "known_error": "In our tests of r²SCAN, 11 of 136 crystals with a measured structure had an imaginary mode, and in 7 crystals whose lowest mode was at 20i to 73i cm⁻¹, VASP's lay within 9 cm⁻¹ of it."}, "notes": ["Its magnetic state has less symmetry than its space group, as has any distortion that comes with it, which can split modes, and where it makes two kinds of one named point, the softer is listed.", "The remaining notes are on the crystal's structure and ground state.", "r²SCAN can choose the wrong magnetic order, or give one to a crystal that really has none."], "caution": "Some of these results are doubtful; see the notes after them.", "structure": {"cell": {"a": 3.989, "b": 13.892, "c": 10.71}, "sites": [["Y", "4a", 0, 0, 0], ["Mn", "4c", 0, 0.4548, 0.25], ["In", "4c", 0, 0.7417, 0.25], ["S", "4c", 0, 0.0553, 0.25], ["S", "8f", 0, 0.3723, 0.0588]], "relaxed_in": "r²SCAN", "starting_structure": "a calculated one from the Open Quantum Materials Database"}, "values": {"conductivity_W_per_m_K": null}, "ground_state": {"method": "r²SCAN", "program": "our DFT code", "energy_above_hull_meV_per_atom": 96, "magnetic_order": "antiferromagnetic"}, "notes_on_the_results": {"notes": ["No conductivity was calculated, since the Boltzmann equation needs every phonon to be real.", "There are imaginary modes at 7 of the 8 wavevectors that were calculated. The lowest calculated mode is 33i cm⁻¹ at Γ. It has 65% of its kinetic energy on In and 18% on S, and moves the atoms mostly along c. In moves furthest. So the crystal would distort at 0 K, unless zero-point motion prevents it. Heat can make such a structure stable, which harmonic phonons can't show.", "The remaining notes are on the crystal's structure and ground state.", "Without a U, the gap in r²SCAN of a compound with moments on an open d shell can be several times too narrow."]}, "run_times": {"this_property": ["Our DFT code, r²SCAN single point, 97 runs (spin-polarised): from 25 s (24 atoms, 48 k-points) to 4.5 min (48 atoms, 24 k-points) on 16 vCPUs, summing to 2.6 h.", "Our DFT code, PBEsol+U single point (24 atoms, 20 k-points, spin-polarised): 34 s on 4 vCPUs (Intel Xeon).", "Our DFT code, PBEsol+U relaxation, 2 runs (24 atoms, spin-polarised): 16 s (90 k-points, 2 steps) and 40 s (20 k-points, 8 steps) on 16 vCPUs.", "Our DFT code, PBEsol+U single point with band energies, 3 runs (24 atoms, 90 k-points, spin-polarised): from 34 s (bands at 8 k-points) to 81 s (bands at 69 k-points) on 16 vCPUs, summing to 2.5 min.", "Our DFT code, PBEsol+U DFPT permittivity and Born charges with their ground state (24 atoms, 36 k-points, further k-points of its own for the field's response, spin-polarised): 4.7 min on 16 vCPUs (Intel Xeon).", "phonopy, phonon spectrum and thermal properties from given force constants (12 atoms): 3 s on 4 vCPUs (AMD EPYC).", "phonopy, phonon density of states from given force constants (12 atoms): 1 s on 4 vCPUs (AMD EPYC).", "Together these used 44 vCPU-hours."]}}